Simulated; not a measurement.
{"material": "amorphous Ho₀.₈Sn₀.₂O₁.₆ on 4H-SiC", "family": "amorphous insulators on GaN and silicon carbide", "design": {"channel": "4H-SiC", "host": "Ho", "guest": "Sn", "share": 0.2, "nitrogen": 0}, "what": "one periodic stack of partly crystallised Ho₀.₈Sn₀.₂O₁.₆ and 4H-SiC(0001), with two interfaces", "formula": "Ho28Sn7C120H24O68Si120", "method": "Quenched from the melt with the learned potential PET-MAD, and partly relaxed in r²SCAN (our DFT code) with the channel's inner planes held. The barriers use this stack's line-up, HSE06 edges for the channel, and dielectric-dependent PBE0 edges for the vibrating glass. The channel is two mirrored halves, whose backs are capped with hydrogen and face each other across a gap.", "check_against_measurements": {"summary": "Barriers for holes were compared with 18 photoemission values from three groups, mostly of simple oxides on GaN. A change of insulator within one group's values was 0.63 eV off, against 1.03 eV for predicting no change, but among the metal oxides alone it was hardly better than predicting no change. Barriers for electrons failed the same check (1.6 eV off, no better than no change), and oxynitrides, the interface's own dipole and the other properties are unchecked.", "properties": {"barrier for holes": {"bar": "missed, with an error in a change of 0.63 eV, where 0.5 was allowed and predicting no change gives 1.03", "least_change_taken_as_resolved": "0.65 eV"}}, "failed": {"barrier for electrons": "an error in a change of 1.63 eV, against a bar of 0.50 and 1.60 for predicting no change"}}, "known_limit": "Against 12 measured cases on GaN and SiC, ten of this method's conduction edges were within about 0.8 eV, as often high as low. MgO's was about 3 eV too low, and that of an oxide of Al and Ti 1.5 eV too high. So a change in the barrier for electrons between insulators was no better than predicting none. Where our DFT code holds a lanthanide's 4f shell in the core, it uses pslibrary's PAW files with an added f projector. That projector was set by agreement with VASP, so a repeat in VASP isn't wholly independent.", "caveats": ["The learned potential treated Ho as Y. DFT has Ho with its 4f shell in the core, so the edges leave out any 4f levels.", "By our own rule, a cell is partly crystallised if its cations' strongest Bragg peak is over half a perfect crystal's. Glassy ones have 0.15 to 0.4 of it, and some lie between.", "The hybrid's gaps of these glasses can miss those of real films by about 2 eV either way. Silica's is 9.9 eV against a measured 8.9 (Afanas'ev and Stesmans, 2000), and MgO's barriers on GaN are 2.3 eV for holes and 0.1 for electrons, against a measured 1.2 and 2.8 (Supardan and colleagues, 2019)."], "quench_ps": 13.8, "partly_crystallised": true, "strongest_bragg_peak_of_the_cations": 0.558, "barriers_ev": {"electrons": null, "holes": null}, "r2scan_gap_at_one_k_point_ev": 0.023, "largest_force_left_ev_angstrom": 0.059, "structure_from_learned_potential": {"lattice_angstrom": [[9.228, 5.328, 0.0], [-9.228, 5.328, 0.0], [0.0, 0.0, 45.024]], "sites_fractional": [["Si", 0.9994, 0.5035, 0.6105], ["Si", 0.1688, 0.8407, 0.6104], ["Si", 0.003, 0.0072, 0.6088], ["Si", 0.1758, 0.341, 0.6103], ["Si", 0.3378, 0.6761, 0.6097], ["Si", 0.3389, 0.1769, 0.6095], ["Si", 0.5067, 0.5104, 0.6087], ["Si", 0.6668, 0.8379, 0.6095], ["Si", 0.5039, 0.0088, 0.6084], ["Si", 0.6679, 0.3386, 0.6099], ["Si", 0.8347, 0.6728, 0.6092], ["Si", 0.8365, 0.1688, 0.6091], ["C", 0.167, 0.6715, 0.596], ["C", 0.3346, 0.0064, 0.5951], ["C", 0.1706, 0.173, 0.5948], ["C", 0.3375, 0.5084, 0.5948], ["C", 0.5022, 0.8398, 0.5945], ["C", 0.5035, 0.34, 0.5946], ["C", 0.6706, 0.6746, 0.5941], ["C", 0.835, 0.0031, 0.5945], ["C", 0.6715, 0.1732, 0.5945], ["C", 0.8354, 0.5044, 0.5951], ["C", 0.0034, 0.8397, 0.5949], ["C", 0.0046, 0.3385, 0.596], ["Si", 0.1663, 0.6673, 0.5537], ["Si", 0.333, 0.001, 0.5533], ["Si", 0.1674, 0.1679, 0.5532], ["Si", 0.3338, 0.5014, 0.5533], ["Si", 0.5003, 0.834, 0.5531], ["Si", 0.5006, 0.3342, 0.5532], ["Si", 0.6673, 0.6681, 0.553], ["Si", 0.8333, 0.0002, 0.5531], ["Si", 0.6677, 0.1679, 0.5531], ["Si", 0.8336, 0.5004, 0.5534], ["Si", 0.0007, 0.8343, 0.5533], ["Si", 0.0009, 0.3344, 0.5537], ["C", 0.1667, 0.5, 0.5389], ["C", 0.3333, 0.8333, 0.5389], ["C", 0.1667, 1.0, 0.5389], ["C", 0.3333, 0.3333, 0.5389], ["C", 0.5, 0.6667, 0.5389], ["C", 0.5, 0.1667, 0.5389], ["C", 0.6667, 0.5, 0.5389], ["C", 0.8333, 0.8333, 0.5389], ["C", 0.6667, 1.0, 0.5389], ["C", 0.8333, 0.3333, 0.5389], ["C", 0.0, 0.6667, 0.5389], ["C", 0.0, 0.1667, 0.5389], ["Si", 0.1667, 0.5, 0.4968], ["Si", 0.3333, 0.8333, 0.4968], ["Si", 0.1667, 1.0, 0.4968], ["Si", 0.3333, 0.3333, 0.4968], ["Si", 0.5, 0.6667, 0.4968], ["Si", 0.5, 0.1667, 0.4968], ["Si", 0.6667, 0.5, 0.4968], ["Si", 0.8333, 0.8333, 0.4968], ["Si", 0.6667, 1.0, 0.4968], ["Si", 0.8333, 0.3333, 0.4968], ["Si", 0.0, 0.6667, 0.4968], ["Si", 0.0, 0.1667, 0.4968], ["C", 0.1667, 0.6667, 0.4828], ["C", 0.3333, 0.0, 0.4828], ["C", 0.1667, 0.1667, 0.4828], ["C", 0.3333, 0.5, 0.4828], ["C", 0.5, 0.8333, 0.4828], ["C", 0.5, 0.3333, 0.4828], ["C", 0.6667, 0.6667, 0.4828], ["C", 0.8333, 0.0, 0.4828], ["C", 0.6667, 0.1667, 0.4828], ["C", 0.8333, 0.5, 0.4828], ["C", 0.0, 0.8333, 0.4828], ["C", 0.0, 0.3333, 0.4828], ["Si", 0.1667, 0.6667, 0.4409], ["Si", 0.3333, 0.0, 0.4409], ["Si", 0.1667, 0.1667, 0.4409], ["Si", 0.3333, 0.5, 0.4409], ["Si", 0.5, 0.8333, 0.4409], ["Si", 0.5, 0.3333, 0.4409], ["Si", 0.6667, 0.6667, 0.4409], ["Si", 0.8333, 0.0, 0.4409], ["Si", 0.6667, 0.1667, 0.4409], ["Si", 0.8333, 0.5, 0.4409], ["Si", 0.0, 0.8333, 0.4409], ["Si", 0.0, 0.3333, 0.4409], ["C", 1.0, 0.5, 0.427], ["C", 0.1667, 0.8333, 0.427], ["C", 0.0, 0.0, 0.427], ["C", 0.1667, 0.3333, 0.427], ["C", 0.3333, 0.6667, 0.427], ["C", 0.3333, 0.1667, 0.427], ["C", 0.5, 0.5, 0.427], ["C", 0.6667, 0.8333, 0.427], ["C", 0.5, 1.0, 0.427], ["C", 0.6667, 0.3333, 0.427], ["C", 0.8333, 0.6667, 0.427], ["C", 0.8333, 0.1667, 0.427], ["Si", 1.0, 0.5, 0.385], ["Si", 0.1667, 0.8333, 0.385], ["Si", 0.0, 0.0, 0.385], ["Si", 0.1667, 0.3333, 0.385], ["Si", 0.3333, 0.6667, 0.385], ["Si", 0.3333, 0.1667, 0.385], ["Si", 0.5, 0.5, 0.385], ["Si", 0.6667, 0.8333, 0.385], ["Si", 0.5, 1.0, 0.385], ["Si", 0.6667, 0.3333, 0.385], ["Si", 0.8333, 0.6667, 0.385], ["Si", 0.8333, 0.1667, 0.385], ["C", 0.1667, 0.6667, 0.371], ["C", 0.3333, 0.0, 0.371], ["C", 0.1667, 0.1667, 0.371], ["C", 0.3333, 0.5, 0.371], ["C", 0.5, 0.8333, 0.371], ["C", 0.5, 0.3333, 0.371], ["C", 0.6667, 0.6667, 0.371], ["C", 0.8333, 0.0, 0.371], ["C", 0.6667, 0.1667, 0.371], ["C", 0.8333, 0.5, 0.371], ["C", 0.0, 0.8333, 0.371], ["C", 0.0, 0.3333, 0.371], ["H", 0.1667, 0.6667, 0.3472], ["H", 0.3333, 0.0, 0.3472], ["H", 0.1667, 0.1667, 0.3472], ["H", 0.3333, 0.5, 0.3472], ["H", 0.5, 0.8333, 0.3472], ["H", 0.5, 0.3333, 0.3472], ["H", 0.6667, 0.6667, 0.3472], ["H", 0.8333, 0.0, 0.3472], ["H", 0.6667, 0.1667, 0.3472], ["H", 0.8333, 0.5, 0.3472], ["H", 0.0, 0.8333, 0.3472], ["H", 0.0, 0.3333, 0.3472], ["Si", 0.9987, 0.5013, 0.9995], ["Si", 0.1659, 0.8323, 0.9992], ["Si", 0.9996, 0.9974, 0.9989], ["Si", 0.1675, 0.333, 0.999], ["Si", 0.3308, 0.6652, 0.0004], ["Si", 0.3309, 0.1655, 0.0009], ["Si", 0.4982, 0.4987, 0.0008], ["Si", 0.6624, 0.8309, 0.9984], ["Si", 0.4982, 0.9977, 0.9987], ["Si", 0.6639, 0.3303, 0.9998], ["Si", 0.8301, 0.6656, 0.0006], ["Si", 0.8341, 0.1676, 0.9971], ["C", 0.1638, 0.6657, 0.0141], ["C", 0.3327, 0.9995, 0.0139], ["C", 0.1643, 0.1649, 0.0139], ["C", 0.3324, 0.4982, 0.0146], ["C", 0.499, 0.833, 0.0139], ["C", 0.4992, 0.3319, 0.0141], ["C", 0.6645, 0.6661, 0.0142], ["C", 0.8321, 0.9995, 0.0122], ["C", 0.667, 0.166, 0.0131], ["C", 0.8304, 0.4981, 0.0136], ["C", 0.9981, 0.8313, 0.014], ["C", 0.9994, 0.3338, 0.0129], ["Si", 0.166, 0.6665, 0.0557], ["Si", 0.3333, 0.9996, 0.0556], ["Si", 0.1659, 0.1662, 0.0557], ["Si", 0.333, 0.4996, 0.0559], ["Si", 0.5002, 0.8336, 0.0555], ["Si", 0.4999, 0.3329, 0.056], ["Si", 0.6662, 0.6671, 0.0558], ["Si", 0.833, 0.0001, 0.0548], ["Si", 0.667, 0.1664, 0.0552], ["Si", 0.8329, 0.4995, 0.0557], ["Si", 0.9998, 0.8332, 0.0556], ["Si", 0.9998, 0.3333, 0.0551], ["C", 0.1667, 0.5, 0.0698], ["C", 0.3333, 0.8333, 0.0698], ["C", 0.1667, 1.0, 0.0698], ["C", 0.3333, 0.3333, 0.0698], ["C", 0.5, 0.6667, 0.0698], ["C", 0.5, 0.1667, 0.0698], ["C", 0.6667, 0.5, 0.0698], ["C", 0.8333, 0.8333, 0.0698], ["C", 0.6667, 1.0, 0.0698], ["C", 0.8333, 0.3333, 0.0698], ["C", 0.0, 0.6667, 0.0698], ["C", 0.0, 0.1667, 0.0698], ["Si", 0.1667, 0.5, 0.1118], ["Si", 0.3333, 0.8333, 0.1118], ["Si", 0.1667, 1.0, 0.1118], ["Si", 0.3333, 0.3333, 0.1118], ["Si", 0.5, 0.6667, 0.1118], ["Si", 0.5, 0.1667, 0.1118], ["Si", 0.6667, 0.5, 0.1118], ["Si", 0.8333, 0.8333, 0.1118], ["Si", 0.6667, 1.0, 0.1118], ["Si", 0.8333, 0.3333, 0.1118], ["Si", 0.0, 0.6667, 0.1118], ["Si", 0.0, 0.1667, 0.1118], ["C", 0.1667, 0.6667, 0.1259], ["C", 0.3333, 0.0, 0.1259], ["C", 0.1667, 0.1667, 0.1259], ["C", 0.3333, 0.5, 0.1259], ["C", 0.5, 0.8333, 0.1259], ["C", 0.5, 0.3333, 0.1259], ["C", 0.6667, 0.6667, 0.1259], ["C", 0.8333, 0.0, 0.1259], ["C", 0.6667, 0.1667, 0.1259], ["C", 0.8333, 0.5, 0.1259], ["C", 0.0, 0.8333, 0.1259], ["C", 0.0, 0.3333, 0.1259], ["Si", 0.1667, 0.6667, 0.1678], ["Si", 0.3333, 0.0, 0.1678], ["Si", 0.1667, 0.1667, 0.1678], ["Si", 0.3333, 0.5, 0.1678], ["Si", 0.5, 0.8333, 0.1678], ["Si", 0.5, 0.3333, 0.1678], ["Si", 0.6667, 0.6667, 0.1678], ["Si", 0.8333, 0.0, 0.1678], ["Si", 0.6667, 0.1667, 0.1678], ["Si", 0.8333, 0.5, 0.1678], ["Si", 0.0, 0.8333, 0.1678], ["Si", 0.0, 0.3333, 0.1678], ["C", 1.0, 0.5, 0.1816], ["C", 0.1667, 0.8333, 0.1816], ["C", 0.0, 0.0, 0.1816], ["C", 0.1667, 0.3333, 0.1816], ["C", 0.3333, 0.6667, 0.1816], ["C", 0.3333, 0.1667, 0.1816], ["C", 0.5, 0.5, 0.1816], ["C", 0.6667, 0.8333, 0.1816], ["C", 0.5, 1.0, 0.1816], ["C", 0.6667, 0.3333, 0.1816], ["C", 0.8333, 0.6667, 0.1816], ["C", 0.8333, 0.1667, 0.1816], ["Si", 1.0, 0.5, 0.2237], ["Si", 0.1667, 0.8333, 0.2237], ["Si", 0.0, 0.0, 0.2237], ["Si", 0.1667, 0.3333, 0.2237], ["Si", 0.3333, 0.6667, 0.2237], ["Si", 0.3333, 0.1667, 0.2237], ["Si", 0.5, 0.5, 0.2237], ["Si", 0.6667, 0.8333, 0.2237], ["Si", 0.5, 1.0, 0.2237], ["Si", 0.6667, 0.3333, 0.2237], ["Si", 0.8333, 0.6667, 0.2237], ["Si", 0.8333, 0.1667, 0.2237], ["C", 0.1667, 0.6667, 0.2377], ["C", 0.3333, 0.0, 0.2377], ["C", 0.1667, 0.1667, 0.2377], ["C", 0.3333, 0.5, 0.2377], ["C", 0.5, 0.8333, 0.2377], ["C", 0.5, 0.3333, 0.2377], ["C", 0.6667, 0.6667, 0.2377], ["C", 0.8333, 0.0, 0.2377], ["C", 0.6667, 0.1667, 0.2377], ["C", 0.8333, 0.5, 0.2377], ["C", 0.0, 0.8333, 0.2377], ["C", 0.0, 0.3333, 0.2377], ["H", 0.1667, 0.6667, 0.2615], ["H", 0.3333, 0.0, 0.2615], ["H", 0.1667, 0.1667, 0.2615], ["H", 0.3333, 0.5, 0.2615], ["H", 0.5, 0.8333, 0.2615], ["H", 0.5, 0.3333, 0.2615], ["H", 0.6667, 0.6667, 0.2615], ["H", 0.8333, 0.0, 0.2615], ["H", 0.6667, 0.1667, 0.2615], ["H", 0.8333, 0.5, 0.2615], ["H", 0.0, 0.8333, 0.2615], ["H", 0.0, 0.3333, 0.2615], ["Ho", 0.1852, 0.5075, 0.6758], ["O", 0.4419, 0.6013, 0.7801], ["O", 0.3404, 0.1893, 0.6458], ["O", 0.168, 0.8481, 0.6471], ["Sn", 0.4733, 0.3291, 0.9357], ["O", 0.387, 0.4071, 0.9069], ["O", 0.6636, 0.8438, 0.6455], ["Ho", 0.6023, 0.2184, 0.7987], ["O", 0.6578, 0.3328, 0.9621], ["O", 0.9947, 0.4998, 0.6475], ["O", 0.4204, 0.1403, 0.9111], ["O", 0.0229, 0.5567, 0.85], ["Sn", 0.7429, 0.4958, 0.7418], ["O", 0.2093, 0.6798, 0.7857], ["Ho", 0.8485, 0.2937, 0.8629], ["O", 0.2358, 0.2027, 0.7122], ["Ho", 0.7472, 0.7075, 0.8052], ["O", 0.4608, 0.8443, 0.7433], ["O", 0.8537, 0.3655, 0.9115], ["O", 0.3617, 0.4549, 0.8434], ["Ho", 0.5537, 0.4603, 0.8685], ["O", 0.1676, 0.84, 0.9636], ["O", 0.9681, 0.6657, 0.7484], ["Ho", 0.4495, 0.6308, 0.9323], ["O", 0.9541, 0.7138, 0.9117], ["O", 0.4036, 0.8098, 0.8537], ["Ho", 0.6435, 0.8883, 0.8649], ["O", 0.8649, 0.2966, 0.8118], ["O", 0.8399, 0.1612, 0.6451], ["Ho", 0.9273, 0.8669, 0.7439], ["O", 0.8346, 0.1762, 0.9608], ["Ho", 0.4449, 0.8125, 0.8011], ["O", 0.7417, 0.4586, 0.7856], ["Ho", 0.5226, 0.6678, 0.7362], ["O", 0.6622, 0.0285, 0.7881], ["O", 0.6672, 0.3356, 0.6456], ["Ho", 0.7867, 0.2837, 0.6768], ["O", 0.5026, 0.0179, 0.6438], ["Ho", 0.0723, 0.3939, 0.9295], ["O", 0.994, 0.7651, 0.813], ["Sn", 0.3819, 0.1655, 0.7385], ["O", 0.6438, 0.085, 0.8834], ["Sn", 0.8827, 0.1114, 0.801], ["O", 0.7557, 0.6379, 0.8511], ["Ho", 0.6534, 0.1468, 0.9314], ["O", 0.3415, 0.0084, 0.7066], ["O", 0.3999, 0.0098, 0.8125], ["Sn", 0.667, 0.0322, 0.7414], ["O", 0.6572, 0.8154, 0.9624], ["O", 0.8978, 0.1555, 0.7546], ["Ho", 0.1783, 0.0002, 0.8049], ["O", 0.0583, 0.3271, 0.8798], ["O", 0.3732, 0.5355, 0.7018], ["Ho", 0.4271, 0.3837, 0.6789], ["O", 0.3265, 0.6587, 0.9653], ["O", 0.5766, 0.2773, 0.8471], ["O", 0.636, 0.7557, 0.9013], ["O", 0.0067, 0.3122, 0.7003], ["Ho", 0.3172, 0.3863, 0.7977], ["Ho", 0.9853, 0.7406, 0.8627], ["Ho", 0.2371, 0.5642, 0.863], ["O", 0.7171, 0.6643, 0.7533], ["O", 0.7327, 0.8882, 0.7247], ["O", 0.84, 0.677, 0.6445], ["O", 0.8987, 0.9341, 0.7894], ["O", 0.9884, 0.5035, 0.9626], ["O", 0.3298, 0.1725, 0.9642], ["Ho", 0.4242, 0.0477, 0.8627], ["O", 0.4978, 0.4918, 0.9643], ["Ho", 0.8212, 0.9755, 0.6758], ["Ho", 0.9854, 0.5616, 0.7996], ["O", 0.25, 0.5851, 0.9082], ["O", 0.1978, 0.3528, 0.646], ["Ho", 0.8291, 0.8328, 0.9309], ["O", 0.1858, 0.9922, 0.8557], ["O", 0.6643, 0.0619, 0.697], ["O", 0.6583, 0.4642, 0.9124], ["O", 0.8594, 0.0782, 0.8471], ["Ho", 0.2138, 0.7873, 0.7428], ["Ho", 0.9717, 0.6703, 0.6781], ["O", 0.1884, 0.6989, 0.6983], ["O", 0.3379, 0.6896, 0.6457], ["Ho", 0.0824, 0.1457, 0.8649], ["Sn", 0.106, 0.2999, 0.7367], ["O", 0.109, 0.1865, 0.8129], ["O", 0.8211, 0.6594, 0.964], ["O", 0.0055, 0.0167, 0.6449], ["O", 0.5793, 0.171, 0.7492], ["O", 0.0045, 0.9881, 0.9627], ["O", 0.5316, 0.3839, 0.7247], ["O", 0.9703, 0.8718, 0.6968], ["O", 0.3882, 0.238, 0.7817], ["Ho", 0.4198, 0.8816, 0.6793], ["Ho", 0.1811, 0.9917, 0.9328], ["O", 0.504, 0.0039, 0.9631], ["O", 0.1705, 0.3336, 0.9633], ["O", 0.6246, 0.7974, 0.8223], ["O", 0.5176, 0.5217, 0.6439], ["Sn", 0.8461, 0.5264, 0.9346], ["Ho", 0.178, 0.0288, 0.6759], ["O", 0.8158, 0.4718, 0.7034], ["O", 0.0067, 0.9938, 0.9016], ["O", 0.1839, 0.9755, 0.756]]}, "structure_after_r2scan": {"lattice_angstrom": [[9.228, 5.328, 0.0], [-9.228, 5.328, 0.0], [0.0, 0.0, 45.024]], "sites_fractional": [["Si", 0.9993, 0.5004, 0.6107], ["Si", 0.1683, 0.8371, 0.6106], ["Si", 0.0019, 0.0039, 0.6094], ["Si", 0.1757, 0.338, 0.6107], ["Si", 0.337, 0.6725, 0.6102], ["Si", 0.3374, 0.1725, 0.61], ["Si", 0.5065, 0.5066, 0.6093], ["Si", 0.6664, 0.8348, 0.61], ["Si", 0.5033, 0.0058, 0.6089], ["Si", 0.6682, 0.3356, 0.6102], ["Si", 0.8349, 0.6701, 0.6095], ["Si", 0.8363, 0.1657, 0.6096], ["C", 0.1657, 0.6677, 0.5961], ["C", 0.3332, 0.0025, 0.5954], ["C", 0.1686, 0.1689, 0.5952], ["C", 0.3364, 0.5046, 0.5951], ["C", 0.5006, 0.8359, 0.5949], ["C", 0.5017, 0.3354, 0.595], ["C", 0.669, 0.6704, 0.5945], ["C", 0.8334, 0.9992, 0.5948], ["C", 0.6701, 0.169, 0.5948], ["C", 0.834, 0.5007, 0.5952], ["C", 0.0019, 0.8361, 0.5952], ["C", 0.0033, 0.3346, 0.5963], ["Si", 0.1667, 0.6672, 0.5537], ["Si", 0.3333, 0.0008, 0.5534], ["Si", 0.1676, 0.1676, 0.5533], ["Si", 0.3343, 0.5014, 0.5534], ["Si", 0.5006, 0.8339, 0.5532], ["Si", 0.5007, 0.334, 0.5533], ["Si", 0.6676, 0.668, 0.5531], ["Si", 0.8335, 1.0, 0.5531], ["Si", 0.6679, 0.1677, 0.5532], ["Si", 0.8339, 0.5004, 0.5534], ["Si", 0.001, 0.8344, 0.5534], ["Si", 0.0012, 0.3341, 0.5538], ["C", 0.1667, 0.5, 0.5389], ["C", 0.3333, 0.8333, 0.5389], ["C", 0.1667, 1.0, 0.5389], ["C", 0.3333, 0.3333, 0.5389], ["C", 0.5, 0.6667, 0.5389], ["C", 0.5, 0.1667, 0.5389], ["C", 0.6667, 0.5, 0.5389], ["C", 0.8333, 0.8333, 0.5389], ["C", 0.6667, 1.0, 0.5389], ["C", 0.8333, 0.3333, 0.5389], ["C", 0.0, 0.6667, 0.5389], ["C", 0.0, 0.1667, 0.5389], ["Si", 0.1667, 0.5, 0.4968], ["Si", 0.3333, 0.8333, 0.4968], ["Si", 0.1667, 1.0, 0.4968], ["Si", 0.3333, 0.3333, 0.4968], ["Si", 0.5, 0.6667, 0.4968], ["Si", 0.5, 0.1667, 0.4968], ["Si", 0.6667, 0.5, 0.4968], ["Si", 0.8333, 0.8333, 0.4968], ["Si", 0.6667, 1.0, 0.4968], ["Si", 0.8333, 0.3333, 0.4968], ["Si", 0.0, 0.6667, 0.4968], ["Si", 0.0, 0.1667, 0.4968], ["C", 0.1667, 0.6667, 0.4828], ["C", 0.3333, 0.0, 0.4828], ["C", 0.1667, 0.1667, 0.4828], ["C", 0.3333, 0.5, 0.4828], ["C", 0.5, 0.8333, 0.4828], ["C", 0.5, 0.3333, 0.4828], ["C", 0.6667, 0.6667, 0.4828], ["C", 0.8333, 0.0, 0.4828], ["C", 0.6667, 0.1667, 0.4828], ["C", 0.8333, 0.5, 0.4828], ["C", 0.0, 0.8333, 0.4828], ["C", 0.0, 0.3333, 0.4828], ["Si", 0.1667, 0.6667, 0.4409], ["Si", 0.3333, 0.0, 0.4409], ["Si", 0.1667, 0.1667, 0.4409], ["Si", 0.3333, 0.5, 0.4409], ["Si", 0.5, 0.8333, 0.4409], ["Si", 0.5, 0.3333, 0.4409], ["Si", 0.6667, 0.6667, 0.4409], ["Si", 0.8333, 0.0, 0.4409], ["Si", 0.6667, 0.1667, 0.4409], ["Si", 0.8333, 0.5, 0.4409], ["Si", 0.0, 0.8333, 0.4409], ["Si", 0.0, 0.3333, 0.4409], ["C", 1.0, 0.5, 0.427], ["C", 0.1667, 0.8333, 0.427], ["C", 0.0, 0.0, 0.427], ["C", 0.1667, 0.3333, 0.427], ["C", 0.3333, 0.6667, 0.427], ["C", 0.3333, 0.1667, 0.427], ["C", 0.5, 0.5, 0.427], ["C", 0.6667, 0.8333, 0.427], ["C", 0.5, 1.0, 0.427], ["C", 0.6667, 0.3333, 0.427], ["C", 0.8333, 0.6667, 0.427], ["C", 0.8333, 0.1667, 0.427], ["Si", 1.0, 0.5, 0.385], ["Si", 0.1667, 0.8333, 0.385], ["Si", 0.0, 0.0, 0.385], ["Si", 0.1667, 0.3333, 0.385], ["Si", 0.3333, 0.6667, 0.385], ["Si", 0.3333, 0.1667, 0.385], ["Si", 0.5, 0.5, 0.385], ["Si", 0.6667, 0.8333, 0.385], ["Si", 0.5, 1.0, 0.385], ["Si", 0.6667, 0.3333, 0.385], ["Si", 0.8333, 0.6667, 0.385], ["Si", 0.8333, 0.1667, 0.385], ["C", 0.1667, 0.6667, 0.371], ["C", 0.3333, 0.0, 0.371], ["C", 0.1667, 0.1667, 0.371], ["C", 0.3333, 0.5, 0.371], ["C", 0.5, 0.8333, 0.371], ["C", 0.5, 0.3333, 0.371], ["C", 0.6667, 0.6667, 0.371], ["C", 0.8333, 0.0, 0.371], ["C", 0.6667, 0.1667, 0.371], ["C", 0.8333, 0.5, 0.371], ["C", 0.0, 0.8333, 0.371], ["C", 0.0, 0.3333, 0.371], ["H", 0.1667, 0.6667, 0.3472], ["H", 0.3333, 0.0, 0.3472], ["H", 0.1667, 0.1667, 0.3472], ["H", 0.3333, 0.5, 0.3472], ["H", 0.5, 0.8333, 0.3472], ["H", 0.5, 0.3333, 0.3472], ["H", 0.6667, 0.6667, 0.3472], ["H", 0.8333, 0.0, 0.3472], ["H", 0.6667, 0.1667, 0.3472], ["H", 0.8333, 0.5, 0.3472], ["H", 0.0, 0.8333, 0.3472], ["H", 0.0, 0.3333, 0.3472], ["Si", 0.9986, 0.5, 0.999], ["Si", 0.1658, 0.8316, 0.9987], ["Si", 0.9989, 0.9959, 0.9987], ["Si", 0.1668, 0.332, 0.9987], ["Si", 0.3312, 0.6644, 0.9997], ["Si", 0.3302, 0.1645, 0.0007], ["Si", 0.4978, 0.4973, 0.0005], ["Si", 0.6626, 0.8292, 0.9981], ["Si", 0.4984, 0.9972, 0.9985], ["Si", 0.6634, 0.3292, 0.9996], ["Si", 0.8299, 0.6636, 0.0001], ["Si", 0.8334, 0.1662, 0.9969], ["C", 0.1635, 0.6644, 0.0136], ["C", 0.3318, 0.9981, 0.0136], ["C", 0.1633, 0.1634, 0.0137], ["C", 0.3318, 0.4968, 0.0143], ["C", 0.4984, 0.8315, 0.0135], ["C", 0.4983, 0.3303, 0.0139], ["C", 0.6641, 0.6641, 0.0139], ["C", 0.8312, 0.9978, 0.012], ["C", 0.6661, 0.1647, 0.013], ["C", 0.8301, 0.4964, 0.0132], ["C", 0.997, 0.8292, 0.0138], ["C", 0.9985, 0.3322, 0.0126], ["Si", 0.1663, 0.6666, 0.0554], ["Si", 0.3334, 0.9997, 0.0554], ["Si", 0.166, 0.1662, 0.0555], ["Si", 0.3333, 0.4998, 0.0557], ["Si", 0.5004, 0.8336, 0.0553], ["Si", 0.5, 0.333, 0.0558], ["Si", 0.6664, 0.667, 0.0556], ["Si", 0.8331, 0.0001, 0.0547], ["Si", 0.6672, 0.1666, 0.0551], ["Si", 0.8331, 0.4995, 0.0555], ["Si", 0.9999, 0.833, 0.0555], ["Si", 1.0, 0.3334, 0.055], ["C", 0.1667, 0.5, 0.0698], ["C", 0.3333, 0.8333, 0.0698], ["C", 0.1667, 1.0, 0.0698], ["C", 0.3333, 0.3333, 0.0698], ["C", 0.5, 0.6667, 0.0698], ["C", 0.5, 0.1667, 0.0698], ["C", 0.6667, 0.5, 0.0698], ["C", 0.8333, 0.8333, 0.0698], ["C", 0.6667, 1.0, 0.0698], ["C", 0.8333, 0.3333, 0.0698], ["C", 0.0, 0.6667, 0.0698], ["C", 0.0, 0.1667, 0.0698], ["Si", 0.1667, 0.5, 0.1118], ["Si", 0.3333, 0.8333, 0.1118], ["Si", 0.1667, 1.0, 0.1118], ["Si", 0.3333, 0.3333, 0.1118], ["Si", 0.5, 0.6667, 0.1118], ["Si", 0.5, 0.1667, 0.1118], ["Si", 0.6667, 0.5, 0.1118], ["Si", 0.8333, 0.8333, 0.1118], ["Si", 0.6667, 1.0, 0.1118], ["Si", 0.8333, 0.3333, 0.1118], ["Si", 0.0, 0.6667, 0.1118], ["Si", 0.0, 0.1667, 0.1118], ["C", 0.1667, 0.6667, 0.1259], ["C", 0.3333, 0.0, 0.1259], ["C", 0.1667, 0.1667, 0.1259], ["C", 0.3333, 0.5, 0.1259], ["C", 0.5, 0.8333, 0.1259], ["C", 0.5, 0.3333, 0.1259], ["C", 0.6667, 0.6667, 0.1259], ["C", 0.8333, 0.0, 0.1259], ["C", 0.6667, 0.1667, 0.1259], ["C", 0.8333, 0.5, 0.1259], ["C", 0.0, 0.8333, 0.1259], ["C", 0.0, 0.3333, 0.1259], ["Si", 0.1667, 0.6667, 0.1678], ["Si", 0.3333, 0.0, 0.1678], ["Si", 0.1667, 0.1667, 0.1678], ["Si", 0.3333, 0.5, 0.1678], ["Si", 0.5, 0.8333, 0.1678], ["Si", 0.5, 0.3333, 0.1678], ["Si", 0.6667, 0.6667, 0.1678], ["Si", 0.8333, 0.0, 0.1678], ["Si", 0.6667, 0.1667, 0.1678], ["Si", 0.8333, 0.5, 0.1678], ["Si", 0.0, 0.8333, 0.1678], ["Si", 0.0, 0.3333, 0.1678], ["C", 1.0, 0.5, 0.1816], ["C", 0.1667, 0.8333, 0.1816], ["C", 0.0, 0.0, 0.1816], ["C", 0.1667, 0.3333, 0.1816], ["C", 0.3333, 0.6667, 0.1816], ["C", 0.3333, 0.1667, 0.1816], ["C", 0.5, 0.5, 0.1816], ["C", 0.6667, 0.8333, 0.1816], ["C", 0.5, 1.0, 0.1816], ["C", 0.6667, 0.3333, 0.1816], ["C", 0.8333, 0.6667, 0.1816], ["C", 0.8333, 0.1667, 0.1816], ["Si", 1.0, 0.5, 0.2237], ["Si", 0.1667, 0.8333, 0.2237], ["Si", 0.0, 0.0, 0.2237], ["Si", 0.1667, 0.3333, 0.2237], ["Si", 0.3333, 0.6667, 0.2237], ["Si", 0.3333, 0.1667, 0.2237], ["Si", 0.5, 0.5, 0.2237], ["Si", 0.6667, 0.8333, 0.2237], ["Si", 0.5, 1.0, 0.2237], ["Si", 0.6667, 0.3333, 0.2237], ["Si", 0.8333, 0.6667, 0.2237], ["Si", 0.8333, 0.1667, 0.2237], ["C", 0.1667, 0.6667, 0.2377], ["C", 0.3333, 0.0, 0.2377], ["C", 0.1667, 0.1667, 0.2377], ["C", 0.3333, 0.5, 0.2377], ["C", 0.5, 0.8333, 0.2377], ["C", 0.5, 0.3333, 0.2377], ["C", 0.6667, 0.6667, 0.2377], ["C", 0.8333, 0.0, 0.2377], ["C", 0.6667, 0.1667, 0.2377], ["C", 0.8333, 0.5, 0.2377], ["C", 0.0, 0.8333, 0.2377], ["C", 0.0, 0.3333, 0.2377], ["H", 0.1667, 0.6667, 0.2615], ["H", 0.3333, 0.0, 0.2615], ["H", 0.1667, 0.1667, 0.2615], ["H", 0.3333, 0.5, 0.2615], ["H", 0.5, 0.8333, 0.2615], ["H", 0.5, 0.3333, 0.2615], ["H", 0.6667, 0.6667, 0.2615], ["H", 0.8333, 0.0, 0.2615], ["H", 0.6667, 0.1667, 0.2615], ["H", 0.8333, 0.5, 0.2615], ["H", 0.0, 0.8333, 0.2615], ["H", 0.0, 0.3333, 0.2615], ["Ho", 0.1794, 0.4986, 0.6762], ["O", 0.4647, 0.5856, 0.7815], ["O", 0.3342, 0.1792, 0.6464], ["O", 0.1662, 0.8407, 0.6474], ["Sn", 0.4721, 0.3242, 0.9354], ["O", 0.3871, 0.4034, 0.9067], ["O", 0.6613, 0.8369, 0.6461], ["Ho", 0.598, 0.2022, 0.7991], ["O", 0.6568, 0.3297, 0.9617], ["O", 0.9946, 0.4948, 0.6477], ["O", 0.4157, 0.1342, 0.9107], ["O", 0.018, 0.5426, 0.8496], ["Sn", 0.7357, 0.4738, 0.7412], ["O", 0.2073, 0.658, 0.786], ["Ho", 0.8501, 0.2815, 0.8631], ["O", 0.2254, 0.1866, 0.7127], ["Ho", 0.715, 0.6845, 0.8037], ["O", 0.4552, 0.8261, 0.7447], ["O", 0.8552, 0.361, 0.9109], ["O", 0.3529, 0.4364, 0.8427], ["Ho", 0.5454, 0.4412, 0.8677], ["O", 0.1651, 0.8378, 0.9631], ["O", 0.9665, 0.6485, 0.7499], ["Ho", 0.4489, 0.6243, 0.932], ["O", 0.9465, 0.7066, 0.9101], ["O", 0.3989, 0.8, 0.8546], ["Ho", 0.6376, 0.8813, 0.8659], ["O", 0.8554, 0.2781, 0.8127], ["O", 0.8372, 0.1534, 0.6457], ["Ho", 0.9235, 0.8445, 0.7447], ["O", 0.8319, 0.1738, 0.9605], ["Ho", 0.439, 0.8043, 0.8028], ["O", 0.7355, 0.4369, 0.7845], ["Ho", 0.5198, 0.6563, 0.7364], ["O", 0.6541, 0.0132, 0.7887], ["O", 0.6672, 0.3287, 0.6459], ["Ho", 0.777, 0.268, 0.677], ["O", 0.5012, 0.0122, 0.6444], ["Ho", 0.0713, 0.39, 0.9293], ["O", 0.9968, 0.7547, 0.8122], ["Sn", 0.376, 0.1492, 0.7384], ["O", 0.6421, 0.0798, 0.8834], ["Sn", 0.875, 0.0932, 0.8012], ["O", 0.745, 0.6142, 0.8482], ["Ho", 0.6536, 0.1459, 0.9315], ["O", 0.3361, 0.9956, 0.7061], ["O", 0.3942, 0.9927, 0.813], ["Sn", 0.6614, 0.0162, 0.742], ["O", 0.6579, 0.8121, 0.962], ["O", 0.8904, 0.1427, 0.755], ["Ho", 0.1775, 0.9848, 0.8057], ["O", 0.0578, 0.3173, 0.8795], ["O", 0.3648, 0.5217, 0.7028], ["Ho", 0.4141, 0.3709, 0.6787], ["O", 0.3267, 0.6555, 0.9646], ["O", 0.5573, 0.2586, 0.8462], ["O", 0.6358, 0.753, 0.9018], ["O", 0.0016, 0.3006, 0.7], ["Ho", 0.3121, 0.369, 0.7973], ["Ho", 0.974, 0.7208, 0.8608], ["Ho", 0.2326, 0.5504, 0.8627], ["O", 0.7132, 0.6445, 0.7506], ["O", 0.7284, 0.8735, 0.7249], ["O", 0.8393, 0.6713, 0.6449], ["O", 0.8748, 0.9084, 0.7887], ["O", 0.9876, 0.4994, 0.9619], ["O", 0.3276, 0.1697, 0.9638], ["Ho", 0.4167, 0.0345, 0.8634], ["O", 0.497, 0.4884, 0.9638], ["Ho", 0.8176, 0.9652, 0.6764], ["Ho", 0.9801, 0.551, 0.7989], ["O", 0.2494, 0.5761, 0.9075], ["O", 0.1978, 0.348, 0.6466], ["Ho", 0.8291, 0.8276, 0.9307], ["O", 0.1791, 0.9777, 0.8561], ["O", 0.6581, 0.0476, 0.6974], ["O", 0.6557, 0.4539, 0.9114], ["O", 0.8563, 0.064, 0.8477], ["Ho", 0.2094, 0.7695, 0.7435], ["Ho", 0.9691, 0.6593, 0.678], ["O", 0.1843, 0.6886, 0.6987], ["O", 0.3339, 0.6814, 0.6464], ["Ho", 0.0776, 0.1327, 0.8647], ["Sn", 0.0991, 0.2835, 0.7362], ["O", 0.1026, 0.1644, 0.8121], ["O", 0.8204, 0.6551, 0.9634], ["O", 0.0017, 0.0089, 0.6457], ["O", 0.5717, 0.1525, 0.7497], ["O", 0.0029, 0.9835, 0.9626], ["O", 0.5259, 0.3612, 0.7226], ["O", 0.9674, 0.857, 0.6976], ["O", 0.3838, 0.223, 0.7816], ["Ho", 0.4147, 0.872, 0.6792], ["Ho", 0.1789, 0.9911, 0.933], ["O", 0.5045, 0.0037, 0.9628], ["O", 0.1691, 0.3319, 0.963], ["O", 0.6129, 0.7847, 0.824], ["O", 0.5153, 0.5123, 0.6446], ["Sn", 0.844, 0.5212, 0.9339], ["Ho", 0.1714, 0.0157, 0.676], ["O", 0.8181, 0.4606, 0.7033], ["O", 0.0056, 0.9952, 0.9027], ["O", 0.1809, 0.9564, 0.7566]]}, "definitions": "The barrier for holes is the channel's valence edge less the insulator's, and that for electrons is the insulator's conduction edge less the channel's. By our own rule, the glass's valence edge passes over one filled level for every 20 anions, which in oxides usually puts it 0.2 to 0.7 eV under the highest, and with nitrogen can put it further. Its conduction edge passes over up to as many empty levels that are spread over fewer than ten atoms.", "notes_on_the_results": {"why_null": "Most of this design's stacks have no gap, so charge can cross their interfaces and pin the line-up. The mean barriers are left null, as are those of each stack with no gap."}, "run_times": ["r²SCAN and HSE06 on the channel's crystal in our DFT code (8 atoms): 8 s on 16 vCPUs (Intel Xeon).", "melt, quench and vibrations of the glass with PET-MAD, 6 runs (104 atoms): 1,401 to 1,928 s each on 4 vCPUs (AMD EPYC).", "r²SCAN relaxation of the glass in our DFT code, 6 runs (104 atoms): 164 to 677 s each on 16 vCPUs (AMD EPYC, Intel Xeon).", "levels of the glass in our DFT code, once with HSE06 and twice with dielectric-dependent PBE0, 6 runs (104 atoms): 376 to 603 s each on 16 vCPUs (Intel Xeon).", "melt and quench of the insulator on the channel with PET-MAD, 10 runs (271 atoms): 917 to 2,056 s each on 16 vCPUs (AMD EPYC).", "r²SCAN relaxation of the stack in our DFT code, 10 runs (367 atoms): 261 to 709 s each on 16 vCPUs (AMD EPYC, Intel Xeon)."]}